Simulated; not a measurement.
{"formula": "CsRu(PO4)2", "space_group": "R-3", "property": "band gap", "method": {"name": "HSE06, without phonons or spin–orbit coupling", "program": "dft", "known_error": "In our one test on a magnet of a 4d or 5d metal HSE06's gap was about 2 eV wider than the measured one, and in 44 magnetic insulators of 3d metals it missed by 0.7 eV on average."}, "notes": ["Whether the gap is direct is judged in the zone of the magnetic cell, which is twice as large as the crystal's primitive cell and folds its bands.", "The remaining notes are on the crystal's structure and ground state.", "r²SCAN can choose the wrong magnetic order, or give one to a crystal that really has none."], "caution": "The crystal's structure or ground state is in some doubt; see the notes after the results.", "values": {"band_gap_eV": 2.01, "gap_type": "indirect", "least_direct_gap_eV": 2.13}, "structure": {"cell": {"a": 4.841, "c": 27.468}, "sites": [["Cs", "3a", 0, 0, 0], ["Ru", "3b", 0, 0, 0.5], ["P", "6c", 0, 0, 0.228], ["O", "6c", 0, 0, 0.282], ["O", "18f", 0.0157, 0.387, 0.8741]], "relaxed_in": "r²SCAN", "starting_structure": "a calculated one from the Alexandria database"}, "ground_state": {"method": "r²SCAN", "program": "dft", "energy_above_hull_meV_per_atom": 0, "band_gap_eV": 0.86, "magnetic_order": "antiferromagnetic"}, "notes_on_the_results": {"notes": ["The remaining notes are on the crystal's structure and ground state.", "A non-collinear magnetic order, of which none was calculated, is likely to be lower.", "The ground state leaves out spin–orbit coupling, which is strong on Ru, and can change or remove the moments, and with them the order and any gap."]}, "run_times": {"this_property": ["HSE06 single point with band energies (24 atoms, 24 k-points, bands at 6 k-points, spin-polarised): 77 s on 16 vCPUs (Intel Xeon)."]}}